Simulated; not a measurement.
{"material": "amorphous SiO₂/largely crystalline HfO₂ with an oxide layer of 75% Pr and 25% Zr", "family": "dipole layers between amorphous silica and largely crystalline hafnia", "design": {"dopant": "Zr", "codopant": "Pr", "share": 75}, "added_cations_1e14_per_cm2": {"Pr": 5.44, "Zr": 1.81}, "method": "Learned potentials made this structure. NEP89 quenched the two films, and PET-MAD relaxed them, and then, with every mass set to 25 u, melted the middle of the stack at 5000 K, held it at 3200 K for 4.5 ps, cooled it to 1400 K in 9 ps and then to 100 K, and relaxed it. r²SCAN in our DFT code at 500 eV (PAW, Γ point, dipole correction) then relaxed it for up to 12 steps, towards 0.12 eV/Å. Atoms tagged 0 stayed where the potentials put them, and those tagged 2 moved as one body. The undoped stacks' and crystalline oxides' values were calculated beforehand in our DFT code, with the same PAW files. A threshold shift is the vacuum step of a blank, which is the same stack with a layer of HfO₂, less this stack's. The learned potential is poor for open 4f shells, so it melted La in place of Pr, and only the DFT relaxation tells the two apart. There Pr is trivalent, with its 4f electrons held in the core, so their levels are left out of the gap.", "check_against_measurements": "This method missed its check: for six elements, differences between mean shifts were 0.32 V off, where 0.25 was allowed and predicting no change gives 0.44. That supports a large change's direction, and not its size. The other quantities are unchecked. No measured shift was compared for Pr. No measured shift was compared for Zr.", "limits": "There is no silicon channel, gate metal or fixed charge, and the layer was put at the interface by hand. The potentials have no explicit long-range electrostatics. PET-MAD's energies favour large dipoles more than r²SCAN's do, so it probably exaggerates differences between layers. The slab's free faces can set its gap. The melt's height is fixed by an assumed volume for each oxide, which the added thickness mostly repeats.", "note": "This is one small glass. Its step scatters from glass to glass by 0.6 to 1.2 V, depending on the layer, so only the mean of many is a prediction. A state's shares are as our DFT code divides it among the atoms, and another division would give other shares.", "caution": "Some of these results are doubtful; see the notes after them.", "zero_of_the_shifts": "The blank only adds HfO₂ to HfO₂, which should shift nothing, yet its vacuum step lies 0.26 ± 0.05 V from that of the stack with no layer, for an unknown cause. So the zero of these shifts is unsure by about that much, and those from the blank were mostly more negative than the measured ones.", "threshold_shift_of_all_cells_V": {"mean": -0.411, "standard_error": 0.062, "cells": 128, "mean_from_the_stack_with_no_layer": -0.146}, "r2SCAN": {"vacuum_step_hafnia_less_silica_eV": -0.667, "slab_gap_eV": 4.125, "highest_filled_state_shares": {"Si": 0.0, "O": 0.96, "Hf": 0.04, "Zr": 0.0, "Pr": 0.0}, "lowest_empty_state_shares": {"Si": 0.02, "O": 0.43, "Hf": 0.15, "Zr": 0.0, "Pr": 0.4}, "threshold_shift_V": -0.841, "largest_force_left_eV_per_angstrom": 0.095, "dopants": {"Pr": {"effective_coordination_number": 5.65, "oxygen_bond_angstrom": 2.424, "share_of_its_oxygens_on_Si": 0.41, "share_of_its_oxygens_on_Hf": 0.59}, "Zr": {"effective_coordination_number": 5.28, "oxygen_bond_angstrom": 2.072, "share_of_its_oxygens_on_Si": 0.18, "share_of_its_oxygens_on_Hf": 0.82}}, "Si_O_Si_bridges": 43, "oxygens_on_one_Si": 10, "O_O_bonds": 0}, "structure_from_the_learned_potentials": {"cell_angstrom": [10.5, 10.5, 29.0], "elements": "Si O O O O O O Si O Si O O Si O Si Si O O O O O O O Si O Si Si Si O Si O O Si O Si O O O Si Si O O O O O O Si Si O O O O O O Si Si O O O O O Si Si O O O O Si O Si O Si O Hf Hf O Hf Hf Hf O O Hf Hf O O Hf Hf O Hf O O O O O O O Hf O Hf Hf O O O Hf O O O O O O Hf O O Hf O O O Hf O O O Hf O O O Hf O Hf O O O O O O O Hf Hf O Hf Hf O O O O Zr Pr Zr O O Pr O O O O Pr Pr O O O Pr O O O Pr O", "tags": "000101010101000101100110101010011100000101101001111000110010110010111110122221212221221211212122211112212211221111111222222112211121212112212111111111111111111111111", "positions_angstrom": [[4.192, 7.309, 6.138], [10.113, 2.678, 6.814], [5.676, 0.878, 5.016], [8.359, 2.651, 12.029], [7.445, 2.252, 6.522], [5.055, 4.578, 11.946], [2.158, 2.069, 6.293], [1.58, 3.934, 11.686], [2.629, 6.923, 5.911], [3.923, 9.836, 13.518], [1.363, 6.406, 8.239], [1.663, 5.109, 10.576], [7.486, 5.762, 8.473], [6.693, 7.176, 8.36], [5.198, 10.013, 5.835], [8.567, 0.281, 9.671], [8.448, 8.192, 6.272], [7.841, 5.472, 10.025], [8.06, 7.528, 11.848], [10.499, 6.681, 5.871], [5.989, 3.708, 5.148], [4.01, 3.353, 9.637], [2.037, 7.723, 10.375], [3.377, 1.341, 7.088], [3.157, 9.368, 12.124], [1.363, 6.176, 6.611], [2.708, 6.075, 13.508], [5.959, 2.256, 5.899], [7.197, 7.032, 19.245], [1.162, 3.162, 6.974], [6.44, 9.789, 6.857], [8.675, 5.209, 12.465], [1.155, 6.46, 9.849], [9.745, 10.394, 10.679], [8.837, 1.728, 7.119], [5.156, 6.067, 5.779], [8.263, 9.516, 8.675], [6.666, 4.734, 7.519], [5.213, 7.354, 8.976], [9.181, 3.7, 12.94], [4.788, 8.552, 5.232], [7.27, 0.684, 10.588], [5.083, 5.745, 9.571], [4.737, 2.256, 6.999], [8.061, 0.018, 13.768], [1.644, 3.34, 8.53], [6.424, 5.077, 5.925], [6.507, 0.441, 13.603], [9.675, 7.17, 17.543], [6.408, 3.232, 10.28], [0.162, 3.632, 12.31], [8.926, 6.031, 7.789], [8.643, 1.626, 8.727], [3.774, 10.405, 6.505], [7.03, 2.131, 11.279], [8.726, 6.228, 11.166], [4.245, 7.67, 7.736], [7.83, 5.786, 5.424], [4.697, 8.206, 10.259], [1.404, 4.589, 6.288], [3.841, 5.875, 14.655], [3.376, 8.046, 11.234], [8.938, 6.659, 6.279], [8.978, 0.225, 6.507], [3.663, 8.951, 14.846], [2.813, 1.052, 8.586], [10.155, 6.675, 10.498], [2.66, 2.495, 9.466], [2.08, 2.53, 11.001], [5.128, 4.29, 10.363], [5.839, 3.126, 18.6], [8.029, 9.513, 7.064], [7.625, 1.055, 16.802], [9.469, 1.554, 23.557], [4.222, 9.387, 22.456], [0.723, 7.948, 23.98], [5.97, 1.552, 23.558], [3.765, 2.763, 17.656], [9.469, 6.803, 23.556], [4.059, 9.47, 20.345], [2.471, 8.271, 22.164], [7.719, 9.39, 22.459], [2.471, 6.8, 23.553], [1.91, 6.985, 19.115], [0.717, 5.508, 23.923], [0.72, 4.137, 22.454], [9.002, 10.314, 15.978], [7.715, 5.51, 23.929], [2.529, 0.204, 19.871], [0.616, 9.463, 20.268], [7.722, 2.702, 23.983], [9.687, 9.86, 17.914], [5.971, 3.023, 22.168], [6.008, 0.102, 18.862], [7.722, 7.951, 23.984], [4.22, 7.948, 23.982], [7.719, 4.14, 22.457], [3.133, 4.696, 18.038], [9.556, 3.274, 19.698], [6.005, 1.706, 19.98], [8.054, 1.713, 19.902], [2.471, 3.02, 22.162], [4.218, 2.699, 23.982], [5.814, 8.512, 19.592], [7.716, 0.261, 23.932], [9.458, 0.301, 21.972], [1.97, 2.439, 16.745], [5.398, 8.424, 17.593], [0.723, 2.699, 23.981], [2.466, 0.296, 21.971], [2.576, 5.31, 19.872], [7.747, 4.265, 20.292], [10.056, 8.876, 14.86], [6.061, 5.248, 19.502], [4.767, 3.364, 16.104], [6.382, 5.53, 17.395], [4.322, 4.32, 20.408], [0.721, 9.387, 22.455], [9.469, 8.275, 22.168], [5.966, 0.3, 21.972], [0.717, 0.258, 23.924], [4.22, 4.138, 22.455], [2.467, 5.546, 21.97], [4.114, 0.802, 16.94], [7.702, 9.405, 20.364], [5.971, 6.8, 23.556], [5.964, 5.549, 21.97], [7.664, 7.149, 17.165], [0.201, 1.606, 19.713], [10.441, 1.157, 15.586], [4.221, 0.257, 23.927], [5.546, 9.69, 13.163], [5.972, 8.273, 22.168], [3.784, 1.706, 19.554], [9.458, 5.55, 21.971], [10.477, 6.853, 15.52], [9.318, 0.084, 19.814], [9.47, 3.024, 22.168], [2.471, 1.551, 23.555], [0.685, 8.322, 18.378], [4.22, 5.506, 23.926], [0.754, 5.05, 15.857], [7.429, 8.938, 16.214], [0.793, 4.293, 20.243], [5.893, 10.39, 16.806], [6.218, 6.152, 13.389], [0.186, 3.193, 16.157], [4.622, 6.744, 19.525], [9.438, 3.483, 17.71], [7.114, 3.465, 16.301], [5.913, 1.05, 14.961], [1.28, 6.774, 13.778], [9.235, 3.448, 14.527], [1.511, 7.869, 16.551], [3.646, 6.798, 16.956], [9.612, 9.171, 12.54], [6.444, 4.261, 14.242], [3.595, 6.846, 12.316], [6.077, 1.677, 12.543], [4.406, 3.029, 13.9], [3.331, 0.815, 13.834], [2.079, 9.845, 18.158], [2.478, 4.478, 12.948], [2.114, 0.023, 15.897], [8.422, 6.386, 15.427]]}, "structure_after_r2SCAN": {"cell_angstrom": [10.5, 10.5, 29.0], "elements": "Si O O O O O O Si O Si O O Si O Si Si O O O O O O O Si O Si Si Si O Si O O Si O Si O O O Si Si O O O O O O Si Si O O O O O O Si Si O O O O O Si Si O O O O Si O Si O Si O Hf Hf O Hf Hf Hf O O Hf Hf O O Hf Hf O Hf O O O O O O O Hf O Hf Hf O O O Hf O O O O O O Hf O O Hf O O O Hf O O O Hf O O O Hf O Hf O O O O O O O Hf Hf O Hf Hf O O O O Zr Pr Zr O O Pr O O O O Pr Pr O O O Pr O O O Pr O", "tags": "000101010101000101100110101010011100000101101001111000110010110010111110122221212221221211212122211112212211221111111222222112211121212112212111111111111111111111111", "positions_angstrom": [[4.192, 7.309, 6.138], [10.113, 2.678, 6.814], [5.676, 0.878, 5.016], [8.319, 2.723, 11.826], [7.445, 2.252, 6.522], [5.064, 4.569, 11.832], [2.158, 2.069, 6.293], [1.5, 3.882, 11.689], [2.629, 6.923, 5.911], [3.878, 9.88, 13.398], [1.363, 6.406, 8.239], [1.373, 5.06, 10.584], [7.486, 5.762, 8.473], [6.693, 7.176, 8.36], [5.198, 10.013, 5.835], [8.597, 0.284, 9.646], [8.448, 8.192, 6.272], [7.845, 5.409, 10.002], [7.896, 7.432, 11.794], [10.499, 6.681, 5.871], [5.989, 3.708, 5.148], [3.971, 3.379, 9.573], [2.036, 7.669, 10.332], [3.377, 1.341, 7.088], [3.067, 9.331, 12.071], [1.363, 6.176, 6.611], [2.68, 6.102, 13.393], [5.959, 2.256, 5.899], [7.055, 7.057, 18.961], [1.162, 3.162, 6.974], [6.44, 9.789, 6.857], [8.873, 5.209, 12.388], [1.074, 6.468, 9.838], [9.809, 10.448, 10.606], [8.837, 1.728, 7.119], [5.156, 6.067, 5.779], [8.263, 9.516, 8.675], [6.666, 4.734, 7.519], [5.213, 7.354, 8.976], [9.144, 3.648, 12.853], [4.788, 8.552, 5.232], [7.274, 0.659, 10.527], [5.054, 5.753, 9.503], [4.737, 2.256, 6.999], [7.979, 0.069, 13.526], [1.644, 3.34, 8.53], [6.424, 5.077, 5.925], [6.426, 0.486, 13.37], [9.502, 7.174, 17.221], [6.377, 3.221, 10.073], [0.193, 3.401, 12.45], [8.926, 6.031, 7.789], [8.643, 1.626, 8.727], [3.774, 10.405, 6.505], [7.002, 2.157, 11.101], [8.704, 6.212, 11.118], [4.245, 7.67, 7.736], [7.83, 5.786, 5.424], [4.696, 8.234, 10.232], [1.404, 4.589, 6.288], [3.787, 5.962, 14.568], [3.363, 8.032, 11.18], [8.938, 6.659, 6.279], [8.978, 0.225, 6.507], [3.727, 9.069, 14.795], [2.813, 1.052, 8.586], [10.069, 6.844, 10.434], [2.649, 2.487, 9.459], [2.084, 2.52, 10.99], [5.118, 4.292, 10.264], [5.69, 3.161, 18.324], [8.029, 9.513, 7.064], [7.488, 1.055, 16.561], [9.299, 1.611, 23.221], [4.052, 9.444, 22.12], [0.553, 8.005, 23.645], [5.8, 1.609, 23.222], [3.637, 2.836, 17.388], [9.299, 6.86, 23.22], [3.906, 9.503, 20.018], [2.301, 8.328, 21.828], [7.549, 9.447, 22.123], [2.301, 6.857, 23.217], [1.762, 7.042, 18.819], [0.547, 5.565, 23.587], [0.55, 4.194, 22.119], [8.852, 10.354, 15.691], [7.545, 5.567, 23.594], [2.386, 0.23, 19.545], [0.45, 9.513, 19.944], [7.551, 2.759, 23.647], [9.526, 9.856, 17.609], [5.801, 3.08, 21.832], [5.851, 0.112, 18.566], [7.552, 8.009, 23.648], [4.05, 8.006, 23.646], [7.549, 4.197, 22.122], [2.955, 4.762, 17.712], [9.375, 3.324, 19.414], [5.833, 1.71, 19.688], [7.881, 1.756, 19.61], [2.3, 3.077, 21.826], [4.048, 2.756, 23.646], [5.693, 8.549, 19.315], [7.546, 0.318, 23.596], [9.288, 0.358, 21.636], [1.837, 2.456, 16.498], [5.36, 8.416, 17.298], [0.553, 2.756, 23.645], [2.296, 0.353, 21.635], [2.397, 5.347, 19.544], [7.578, 4.318, 19.974], [9.962, 8.899, 14.597], [5.899, 5.275, 19.174], [4.64, 3.379, 15.851], [6.249, 5.563, 17.081], [4.143, 4.366, 20.072], [0.551, 9.444, 22.119], [9.299, 8.332, 21.832], [5.796, 0.357, 21.636], [0.547, 0.315, 23.589], [4.05, 4.195, 22.119], [2.297, 5.603, 21.634], [3.982, 0.852, 16.714], [7.553, 9.446, 20.04], [5.801, 6.857, 23.221], [5.794, 5.606, 21.634], [7.478, 7.212, 16.876], [0.022, 1.654, 19.352], [10.329, 1.167, 15.343], [4.051, 0.314, 23.591], [5.471, 9.734, 12.943], [5.801, 8.33, 21.832], [3.644, 1.736, 19.282], [9.288, 5.607, 21.635], [10.324, 6.869, 15.252], [9.155, 0.143, 19.479], [9.3, 3.082, 21.832], [2.3, 1.608, 23.219], [0.506, 8.344, 18.075], [4.05, 5.564, 23.59], [0.534, 5.035, 15.502], [7.286, 8.986, 15.859], [0.62, 4.337, 19.918], [5.72, 10.397, 16.509], [6.193, 6.193, 13.372], [0.037, 3.19, 15.942], [4.467, 6.79, 19.198], [9.24, 3.546, 17.44], [6.994, 3.439, 16.094], [5.815, 1.104, 14.714], [1.25, 6.816, 13.571], [9.008, 3.37, 14.425], [1.341, 7.88, 16.268], [3.501, 6.935, 16.769], [9.453, 9.104, 12.365], [6.418, 4.19, 14.03], [3.63, 6.819, 12.22], [6.0, 1.722, 12.323], [4.38, 3.036, 13.653], [3.247, 0.852, 13.648], [1.931, 9.843, 17.851], [2.468, 4.499, 12.862], [1.99, 0.123, 15.659], [8.194, 6.479, 15.084]]}, "notes_on_the_results": {"known_limit": "Where our DFT code holds a lanthanide's 4f shell in the core, it uses pslibrary's PAW files with an added f projector. That projector was set by agreement with VASP, so a repeat in VASP isn't wholly independent. "}, "run_times": ["melt and quench of 2 cells with the learned potential PET-MAD, 64 runs (165 atoms): 2,134 to 5,197 s each on 4 vCPUs (AMD EPYC, Intel Xeon).", "r²SCAN relaxation in our DFT code, 128 runs (165 atoms): 143 to 984 s each on 16 vCPUs (AMD EPYC, Intel Xeon).", "HSE06 single point in our DFT code, 4 runs (165 atoms): 661 to 1,002 s each on 16 vCPUs (AMD EPYC, Intel Xeon)."]}